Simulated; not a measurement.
{"formula": "Pd3Al2", "space_group": "P6_3/mmc", "property": "orbital make-up of the electronic states", "method": {"name": "r²SCAN, with Löwdin's projections of the states", "program": "our DFT code", "known_error": "In our tests on 61 crystals, our DFT code and VASP agreed within 0.05 eV on a centre and 1 point on a share nine times in ten, but another choice of orbitals often changes a share by 10 to 60% of itself, and typically moves a centre by 0.1 eV, or by 0.3 for an early metal's d and 0.7 for a metal's p."}, "notes": ["Our DFT code projects the states on free atoms' orbitals, made orthogonal by Löwdin's method, and our own script averages over energy, so counts and shares are approximate.", "A shell's centre is the mean energy of the middle 80% of its filled states, over all its element's atoms, and its marks are the means around their 10% and 90% points. Its count includes its share of the bonds, so a formally empty shell has one too.", "Energies are from the Fermi level, and states are counted down to −12 eV, or −17 for Al 3p. A shell may have gaps between its marks, so its centre is a mean and needn't be a level. Weight in a distant band can pull a mark far out, and the centre too.", "Densities of states are of both spins, and are converged to about 5%, except beside narrow peaks and in dips. Those at the Fermi level are averaged over about 0.1 eV, so beside a steep edge they take in its tail.", "The rest of the states lies in shells that aren't named, such as most elements' outer s, or in no orbital, as between the atoms. Most metals' empty p shells aren't projected on, so their neighbours' counts and shares take in part of that weight."], "caution": "The crystal's structure or ground state is in some doubt; see the notes after the results.", "values": {"filled_shells": {"Pd 4d": {"electrons_per_atom": 9.3, "centre_eV": -3.54, "lower_mark_eV": -5.5, "upper_mark_eV": -1.7}, "Al 3p": {"electrons_per_atom": 1.8, "centre_eV": -3.68, "lower_mark_eV": -6.6, "upper_mark_eV": -0.8}}, "states_at_the_fermi_level_per_eV_per_atom": 0.23, "mean_states_per_eV_per_atom_in_ranges_from_the_fermi_level": {"−1.5 to 0 eV": 0.4, "−0.3 to 0 eV": 0.21, "0 to 0.3 eV": 0.22, "0 to 1.5 eV": 0.32}, "shares_at_the_fermi_level_percent": {"Al 3p": 47, "Pd 4d": 32, "the rest": 21}, "states_at_the_fermi_level_per_eV_per_atom_of_its_element": {"Pd 4d": 0.12, "Al 3p": 0.27}}, "structure": {"cell": {"a": 5.411, "c": 12.767}, "sites": [["Pd", "12k", 0.1662, 0.3324, 0.095], ["Al", "2b", 0, 0, 0.25], ["Al", "2c", "1/3", "2/3", 0.25], ["Al", "4f", "1/3", "2/3", 0.5752]], "relaxed_in": "r²SCAN", "starting_structure": "a guess, made by putting other elements into a known structure and scaling its cell"}, "ground_state": {"method": "r²SCAN", "program": "our DFT code", "energy_above_hull_meV_per_atom": 159, "magnetic_order": "none"}, "notes_on_the_results": {"notes": ["Within 1.5 eV of the Fermi level the density of states, per eV and atom and averaged over about 0.1 eV, is highest (0.92) at the lower end of that range. Within 1.5 eV of the Fermi level it is lowest (0.20) at −0.20 eV.", "The remaining notes are on the crystal's structure and ground state.", "Another structure of this formula, one from Alexandria in space group I4/mmm, lies 141 meV per atom below the crystal."]}, "run_times": {"this_property": ["Our DFT code, r²SCAN single point with density of states (20 atoms, 192 k-points, 1,176-point k-mesh for the density of states): 1.9 min on 16 vCPUs (Intel Xeon)."]}}